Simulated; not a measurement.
{"formula": "CuHg2AlS4", "space_group": "I-4", "property": "point defect", "of": {"defect": "Al vacancy"}, "method": {"name": "HSE06 supercell at one k-point, with the atoms held where r²SCAN left them after a search in PBEsol, and corrected for its size", "program": "VASP 6.6.1, with our DFT code for the band gap and the permittivities, and pydefect 0.10.1 for the correction"}, "notes": ["Charges from +1 to −3 were calculated, in a supercell of 48 atoms whose images lie 10.5 Å apart. There, at one mean-value k-point, away from Γ, VASP relaxed 27 defect structures with PBEsol, and then, with r²SCAN, the best at each charge that the defect held. A relaxation stops, often at its first step in the second functional, once it is predicted to gain under 4 meV more in the first or 8 meV in the second, and that gain is counted. One that runs out of steps may have up to 50 meV left. The size correction (after Kumagai and Oba) uses a static permittivity of 14.1 to 19.0 by axis, from our DFT code's perturbation theory with r²SCAN. That functional gives this crystal a direct gap of only 0.50 eV, so the permittivity is a rough one, from a coarse k-mesh that avoids the points of high symmetry.", "At a charge of −1 or above, the vacancy's holes can bond the anions around it in many ways. So further starting structures brought those anions together, or moved one towards the empty site. The most promising new structures, if any, were also relaxed in r²SCAN, and count where it finds them clearly lower. A still lower one isn't ruled out.", "Only the nearest neighbours are listed, so longer bonds may be left out.", "The remaining notes are on the crystal's structure and ground state.", "r²SCAN puts Cu's and Ag's filled d levels too high, so such a compound's gap is typically 0.6 to 1.1 eV too narrow, and can close."], "caution": "Some of these results are doubtful; see the notes after them.", "values": {"host_band_gap_eV": 1.33, "stable_charges": null, "transition_levels": [{"charges": "+1/-1", "above_valence_band_eV": null, "below_conduction_band_eV": null}, {"charges": "-1/-3", "above_valence_band_eV": null, "below_conduction_band_eV": null}]}, "structure": {"cell": {"a": 5.648, "c": 10.938}, "sites": [["Cu", "2a", 0, 0, 0], ["Hg", "2b", 0, 0, 0.5], ["Hg", "2c", 0, 0.5, 0.25], ["Al", "2d", 0, 0.5, 0.75], ["S", "8g", 0.2057, 0.2531, 0.8745]], "relaxed_in": "r²SCAN", "starting_structure": "a calculated one from the Alexandria database"}, "ground_state": {"method": "r²SCAN", "program": "our DFT code", "energy_above_hull_meV_per_atom": 16, "magnetic_order": "none"}, "notes_on_the_results": {"notes": ["VASP then ran HSE06 on five of the defect's structures and on the perfect cell, with the atoms held. Those are the states that were stable in r²SCAN or might become so, and the hybrid hasn't tested any other charge. The valence-band top is the perfect cell's highest level, moved by r²SCAN's step from its k-point to the true top, and the gap of 1.3 eV is HSE06's by our DFT code. These values leave out spin–orbit coupling, which narrows the ground state's gap by 0.03 eV.", "The study in r²SCAN has these doubts. The closed shell at a charge of −1 came out unstable beside a stable open one, from whose structure it wasn't started. So a lower form or spin of it may have been missed, and its energy and levels aren't settled. That charge may be the lowest in mid-gap, so the energy there isn't settled. With the Fermi level at the conduction-band bottom, Cu on Al's site and a distant vacancy of Cu together cost 1.1 eV less, so there this vacancy may turn into such a pair. The hybrid ran only on its structures, so a level beside a charge of −1 isn't settled here either.", "As the Fermi level rises through the gap, the defect's charge seems to go from +1 to −1, then −3. (+1/−1) isn't settled, and came out 0.69 eV above the valence-band top and 0.64 eV below the conduction-band bottom. It takes more than one electron at once (negative U), and there the charge 0 lies 0.23 eV higher. (−1/−3) isn't settled, and came out 0.98 eV above the valence-band top and 0.35 eV below the conduction-band bottom. It takes more than one electron at once, but there the charge −2 lies 0.02 eV higher, so near that a negative U isn't shown.", "Counting from the valence-band top, the study from r²SCAN's energies, in the same gap, has (+1/0) at 0.45 eV; (0/−2) at 0.66 eV; (−2/−3) at 1.29 eV. Not all of that study's levels are settled.", "At a charge of −3, its 4 nearest S (at first 2.27 Å away) move about 0.1 Å inwards. At a charge of −1, one S atom nearby moves 1.1 Å towards the site, and then has 1 S at 2.09 Å, while one other S atom moves 0.6 Å. At a charge of +1, one S atom nearby moves 1.9 Å, into the empty site, and then has 2 S at 2.10 Å."], "on_the_method": {"known_error": "This sort of defect wasn't checked systematically, but donors' levels deeper than 0.1 eV were 0.3 eV from measured ones on average, and anion vacancies' 0.5 eV."}}, "run_times": {"this_property": ["Our DFT code, r²SCAN single point (8 atoms, 4×4×4 k-mesh): 11 s on 4 vCPUs (Intel Xeon Platinum 8259CL).", "Our DFT code, HSE06 single point with band energies (8 atoms, 5×5×5 k-mesh, bands at 1 k-point): 36 s on 16 vCPUs (AMD EPYC).", "Our DFT code, r²SCAN single point with band energies (8 atoms, 5×5×5 k-mesh, bands at 4 k-points): 7 s on 4 vCPUs (Intel Xeon).", "Our DFT code, r²SCAN DFPT permittivity and Born charges with their ground state (8 atoms, 4×4×4 k-mesh): 10 min on 4 vCPUs (Intel Xeon Platinum 8259CL).", "Our DFT code, r²SCAN DFPT Γ-point phonons with their ground state (8 atoms, 4×4×4 k-mesh): 30 min on 4 vCPUs (Intel Xeon Platinum 8259CL).", "pydefect, finite-size charge corrections, 35 runs: 2 to 4 s each on 4 vCPUs (Intel Xeon), summing to 95 s.", "Its runs, timed or not, include those on the perfect crystal, and the semilocal search for the defect's structures."]}}